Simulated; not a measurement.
{"formula": "Ta2O5", "space_group": "C2/c", "property": "point defect", "of": {"defect": "interstitial Cr"}, "method": {"name": "HSE06 supercell at one k-point, with the atoms relaxed from where r²SCAN left them after a search in PBEsol, and corrected for its size", "program": "VASP 6.6.1, with our DFT code for the band gap and the permittivities, and pydefect 0.10.1 for the correction", "known_error": "Twelve levels of V to Ni in five semiconductors, none an oxide or halide, lay 0.2 eV too near the valence band on average and up to 0.75; those tests had no relaxation in the hybrid. This method failed a later check on impurities of many sorts, though it would have passed without the cases in Ge. It missed 11 of 52 measured levels, and we allowed at most a fifth. With each missed one put at a band edge, it was off by 17% of the gap on average, and a guess of mid-gap by 24%. That leaves out 54 more, which it hadn't settled or hadn't been run for. Of the 33 in hosts other than Ge it missed 2, and was off by 9%, against that guess's 24%."}, "notes": ["Charges from +6 to 0 were calculated, in a supercell of 70 atoms whose images lie 9.7 Å apart. There, at one mean-value k-point, away from Γ, VASP relaxed 63 defect structures with PBEsol, and then, with r²SCAN, the best at each charge that the defect held. A relaxation stops, often at its first step in the second functional, once it is predicted to gain under 4 meV more in the first or 8 meV in the second, and that gain is counted. One that runs out of steps may have up to 50 meV left. The size correction (after Kumagai and Oba) uses a static permittivity of 20 to 47 by axis.", "Only its likeliest places were calculated, so a lower one may have been missed. Only the nearest neighbours are listed, so longer bonds may be left out.", "The remaining notes are on the crystal's structure and ground state.", "In a wide-gap oxide of Ti, V, Nb, Ta, Mo or W, the gap in r²SCAN is typically 0 to 15% below the measured edge of absorption, by our tests."], "caution": "Some of these results are doubtful; see the notes after them.", "structure": {"cell": {"a": 12.82, "b": 4.867, "c": 5.534, "beta": 103.83}, "sites": [["Ta", "8f", 0.1403, 0.2463, 0.2653], ["O", "4e", 0, 0.1032, 0.25], ["O", "8f", 0.1103, 0.4452, 0.975], ["O", "8f", 0.2049, 0.0707, 0.6276]], "relaxed_in": "r²SCAN", "starting_structure": "a calculated one from the Open Quantum Materials Database"}, "values": {"host_band_gap_eV": 4.7, "further_charges_may_be_stable": true}, "ground_state": {"method": "r²SCAN", "program": "our DFT code", "energy_above_hull_meV_per_atom": 0, "magnetic_order": "none"}, "notes_on_the_results": {"notes": ["VASP then relaxed the perfect cell and seven of the defect's structures in HSE06, on the same lattice. The perfect cell's atoms moved by up to 0.04 Å, which gained 0.08 eV, and the defect's structures were given the same moves beforehand. The valence-band top is the perfect cell's highest level, moved by r²SCAN's step from its k-point to the true top. The gap of 4.70 eV is HSE06's by our DFT code on r²SCAN's structure, plus the 0.01 eV by which relaxing widened it at the cell's k-point. These values leave out spin–orbit coupling, which narrows the ground state's gap by 0.04 eV.", "With r²SCAN, VASP also ran the states that are stable or nearly so in a larger supercell, of 168 atoms whose images lie 12.8 Å apart, but not every run there finished and came to rest. So they all keep the first cell's energies.", "As the Fermi level rises through the gap, the defect's charge goes from +5 to +4, then +3, then +2, then +1, then 0. (+5/+4) lies 0.57 eV above the valence-band top and 4.13 eV below the conduction-band bottom. (+4/+3) lies 1.19 eV above the valence-band top and 3.52 eV below the conduction-band bottom. (+3/+2) lies 4.15 eV above the valence-band top and 0.56 eV below the conduction-band bottom. (+2/+1) lies 4.27 eV above the valence-band top and 0.44 eV below the conduction-band bottom. (+1/0) lies 4.65 eV above the valence-band top and 0.06 eV below the conduction-band bottom. No negative state was found to be stable in the gap.", "Counting from the valence-band top, the study from r²SCAN's energies, in HSE06's gap of 4.69 eV on r²SCAN's structure, has (+6/+5) at 0.61 eV; (+5/+4) at 1.08 eV; (+4/+3) at 1.50 eV; (+3/+2) at 3.99 eV; (+2/+1) at 4.08 eV; (+1/0) at 4.25 eV.", "At a charge of +4, with two unpaired electrons and 90% of the atoms' spin on one Cr, it has 6 O at 1.75 to 2.14 Å. At a charge of +3, with three unpaired electrons and 97% of the atoms' spin on one Cr, it has 6 O at 1.93 to 2.04 Å. At a charge of +5, with one unpaired electron and 80% of the atoms' spin on one Cr, it has 5 O at 1.65 to 1.97 Å. At a charge of +2, with two unpaired electrons and 83% of the atoms' spin on one Cr, it has 6 O at 1.96 to 2.06 Å. At a charge of +1, with one unpaired electron and 65% of the atoms' spin on one Cr, it has 6 O at 1.97 to 2.08 Å.", "At a charge of +6 it can rearrange, but the best such structure that was found misses being stable by 0.01 eV where it comes nearest: it has 4 O at 1.63 to 1.80 Å.", "The defect's own relaxation in HSE06 gained 0.15 eV at +6, 0.07 eV at +5, 0.04 eV at +4, 0.01 eV at +3, 0.01 eV at +2, 0.02 eV at +1 and 0.03 eV at 0.", "At a charge of +4 the defect can capture an electron from the conduction-band bottom, which frees 3.52 eV. The atoms then move, by 3.0 amu^½ Å in mass-weighted distance, and give 1.21 eV to phonons, so the emission peaks at 2.31 eV. Of that relaxation, 0.23 eV is the correction for the cell's size, mostly for the ions' polarisation beyond it. The motion and its forces are only those within the cell. By the forces that set off that motion, the phonons' mean energy is 78 meV, and so the Huang–Rhys factor is 15. That makes the band 0.72 eV wide at half its height in the cold, and 0.76 eV at 300 K. The two states' parabolas cross 1.1 eV up, which is the classical barrier to capture without light. Any error in HSE06's gap passes into these energies. Stiff modes rule the phonons' mean energy, so the Huang–Rhys factor is a lower bound. This isn't the light of a transition within Cr's own d or f shells, which wasn't calculated. In our one test, HSE06 put the emission of C in GaN 0.6 eV too low.", "At a charge of +4 at least one starting structure didn't settle, or rearranged the whole cell, and is left out. Where Cr has a partly filled d or f shell, its levels are less sure, since its starting structures and spins come from semilocal functionals, and a hybrid too can misplace such a shell. No run was made at a negative charge, since the search stops where PBEsol shows no level of the defect's own for more electrons, so such a state isn't ruled out. At a charge of +5 the correction for the cell's size is 2.3 eV. It takes the charge as a point, and hasn't been tested here at so high a charge, so what rests on that state is less sure than usual.", "The charge +2 is stable by only 0.06 eV, which is within this method's error, so it may not be stable at all. In such a compound of Ta, HSE06's gap may be too wide as well as too narrow, and the levels' depths err with it.", "The functionals r²SCAN and HSE06 agree that this defect can turn positive (a donor level), but not on its charges: in r²SCAN it is stable at a charge of +6, +5, +4, +3, +2, +1 and 0; in HSE06 at +5, +4, +3, +2, +1 and 0. A level counts here however deep it is, and needn't dope the crystal. Further charges may be stable in each. Of the levels that can be compared, (+5/+4) differs most: r²SCAN and HSE06 put it 23% and 12% of the way up their gaps, and differ by 11% of the gap. These results aren't independent: the hybrid starts from r²SCAN's structures and spins and tries no other charge, and r²SCAN takes HSE06's band edges. The defect wasn't calculated in DD-RSH-CAM.", "Across a series of dopants between the atoms in this crystal, r²SCAN, HSE06 and DD-RSH-CAM mostly agree on the trend of the levels that all three give as values. Among 7 dopants, 13 pairs of those levels have the same charges and lie at least 5% of the gap apart in some functional, and all three put 11 of these pairs in the same order. That leaves out any level that one of them doesn't settle, on which they may agree less. On whether a dopant can turn positive, negative, both or neither anywhere in the gap, they agree for 6 of the 6 whose stable charges all three give."]}, "run_times": {"this_property": ["Our DFT code, r²SCAN single point (14 atoms, 60 k-points): 4 s on 4 vCPUs (AMD EPYC).", "Our DFT code, HSE06 single point with band energies (14 atoms, 36 k-points, bands at 7 k-points): 61 s on 16 vCPUs (AMD EPYC).", "Our DFT code, r²SCAN single point with band energies (14 atoms, 120 k-points, bands at 4 k-points): 8 s on 4 vCPUs (AMD EPYC).", "Our DFT code, r²SCAN DFPT Γ-point phonons, permittivity and Born charges with their ground state (14 atoms, 60 k-points, further k-points of its own for the field's response): 23 s on 16 vCPUs (AMD EPYC).", "pydefect, finite-size charge corrections, 67 runs: 2 to 3 s each on 4 vCPUs (AMD EPYC), summing to 2.9 min.", "Its runs, timed or not, include those on the perfect crystal, and the semilocal search for the defect's structures."]}}